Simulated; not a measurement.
{"subject": "Segregation of Cu in place of Ni to the Σ7 (321)[-111] symmetric tilt boundary of NiAl (CsCl type)", "series": ["Guests in place of Ni at the Σ7 (321)[-111] symmetric tilt boundary of NiAl (CsCl type), in which the guest changes", "Cu in place of Ni at the grain boundaries of NiAl (CsCl type), in which the boundary changes"], "method": "Plane-wave PAW r²SCAN, at a cutoff of 480 eV, with no spin–orbit coupling, zero-point energy or entropy. The periodic cell has 204 sites and one guest for every 0.92 nm² of the boundary, 9.1 Å from its images. Its size is fixed, and its second boundary, whose atoms are held, is 13.2 Å away. The learned potential PET-MAD proposed forms at the boundary from 58 starts. r²SCAN relaxed 8 of those forms, mostly the likeliest to be lowest. The perfect crystal, in a cell of 128 sites, was searched likewise. Throughout, the perfect crystal included, the guest replaces one Ni atom. It may prefer another sort of site, which isn't compared here. A guest beside a vacancy wasn't tried, and a large one may lie lower there. Relaxations ran to 0.015 eV/Å, looser than the program's default, on 4 k-points with a Gaussian smearing of 0.25 eV. Each energy is a single point on 24 k-points, at a smearing of 0.15 eV, with a search for lower electronic states, extrapolated to no smearing. In those the program solves a few k-points and interpolates to the rest, which isn't its default, and the search's trials take a coarser mesh. The other cells' meshes are about as dense. The other methods are such single points on r²SCAN's lowest structures, scaled to their own volume of NiAl: PBEsol (360 eV, lengths × 0.9993) and RPBE (360 eV, lengths × 1.0186). Neighbours are an element's atoms up to 1.25 times as far as its nearest. A Bader charge is left out where the program warned that the basins are ill-defined. A segregation energy is a form's energy less that of the guest's lowest form in the perfect crystal, so a negative one means that the boundary binds it. Whether the guest would dissolve or precipitate isn't tested.", "known_errors": "In our tests on 6 cases in conducting compounds, twice the area moved the lowest segregation energy by 0.03 eV on average (3% of the mean size, and at most 0.05 eV), and the change in the work of separation by 0.02 eV on average (2% of the mean size, and at most 0.03 eV). Harder searches on other potentials found a form over 0.05 eV lower, in the bulk or at the boundary, in 1 of 20 random cases, and on the faces in 1 of 20. The wider cells were of NiAl, RuAl and TiN, the searches were in those, ZrN and TaN, and neither had a silicide or an antisite.", "lab_check": "Too few measurements could be compared to pass or fail our segregation energies in conducting compounds. Against the only one, a loosely measured free energy in NiAl, r²SCAN bound the guest too strongly, by 438% of the measured size.", "clean_boundary": {"method": "r²SCAN", "crystal": "CsCl type", "sigma": 7, "disorientation_deg": 38.21, "energy_J_m2": 1.101, "excess_volume_A": 0.23, "work_of_separation_J_m2": 3.0, "roomiest_hole_radius_A": 1.91, "roomiest_hole_radius_in_the_bulk_A": 1.6, "repeat_in_coincidence_cells": 1, "found_by": "A search of 787 trials on interatomic potentials, ranked by the learned PET-MAD, varied the grains' slide, the boundary's number of atoms and its repeat, at the crystal's composition. r²SCAN relaxed the lowest candidates, and this is the lowest of those that ended soundly, or the simplest that ties with it."}, "in_the_perfect_crystal": [{"form": "in place of Ni", "r²SCAN": {"site_without_the_guest": {"neighbours": "8 Al at a mean 2.48 Å and 6 Ni at a mean 2.86 Å", "Voronoi_volume_A3": 11.7}, "guest_to_neighbours_A": {"Al": [2.51, 2.51, 2.51, 2.51, 2.51, 2.51, 2.51, 2.51], "Ni": [2.87, 2.87, 2.87, 2.87, 2.87, 2.87]}, "guest_Voronoi_volume_A3": 12.1, "largest_move_of_the_host_A": 0.03, "guest_Bader_charge_e": -1.46}}], "at_the_boundary": [{"form": "in place of Ni, 1.4 Å from the plane (the roomiest site)", "such_places_per_nm2": 3.26, "r²SCAN": {"site_without_the_guest": {"neighbours": "7 Al at a mean 2.55 Å and 5 Ni at a mean 2.90 Å", "Voronoi_volume_A3": 13.3}, "guest_to_neighbours_A": {"Al": [2.42, 2.44, 2.49, 2.5, 2.77, 2.77], "Ni": [2.59, 2.61, 2.64, 2.97]}, "guest_Voronoi_volume_A3": 13.7, "largest_move_of_the_host_A": 0.15, "guest_Bader_charge_e": -1.01, "segregation_energy_eV": -0.29}}, {"form": "in place of Ni, 2.1 Å from the plane", "such_places_per_nm2": 3.26, "r²SCAN": {"site_without_the_guest": {"neighbours": "7 Al at a mean 2.48 Å and 6 Ni at a mean 2.78 Å", "Voronoi_volume_A3": 11.9}, "guest_to_neighbours_A": {"Al": [2.45, 2.47, 2.51, 2.58, 2.58, 2.58, 2.6], "Ni": [2.51, 2.68, 2.7, 2.87, 2.88, 3.09]}, "guest_Voronoi_volume_A3": 12.3, "largest_move_of_the_host_A": 0.31, "guest_Bader_charge_e": -1.1, "segregation_energy_eV": -0.15}}, {"form": "in place of Ni, 1.2 Å from the plane", "such_places_per_nm2": 3.26, "r²SCAN": {"site_without_the_guest": {"neighbours": "7 Al at a mean 2.50 Å and 6 Ni at a mean 2.92 Å", "Voronoi_volume_A3": 13.0}, "guest_to_neighbours_A": {"Al": [2.5, 2.52, 2.53, 2.54, 2.6, 2.62, 2.62, 3.11], "Ni": [2.78, 2.84, 2.9, 2.91, 2.97, 3.01]}, "guest_Voronoi_volume_A3": 13.4, "largest_move_of_the_host_A": 0.1, "guest_Bader_charge_e": -1.1, "segregation_energy_eV": -0.1}}, {"form": "in place of Ni, 0.5 Å from the plane", "such_places_per_nm2": 3.26, "r²SCAN": {"site_without_the_guest": {"neighbours": "7 Al at a mean 2.48 Å and 6 Ni at a mean 2.80 Å", "Voronoi_volume_A3": 12.1}, "guest_to_neighbours_A": {"Al": [2.46, 2.47, 2.48, 2.54, 2.57, 2.59, 2.62], "Ni": [2.54, 2.64, 2.86, 2.86, 2.91, 2.97]}, "guest_Voronoi_volume_A3": 12.5, "largest_move_of_the_host_A": 0.12, "guest_Bader_charge_e": -1.12, "segregation_energy_eV": -0.08}}, {"form": "in place of Ni, 0.6 Å from the plane", "such_places_per_nm2": 3.26, "r²SCAN": {"site_without_the_guest": {"neighbours": "7 Al at a mean 2.45 Å and 6 Ni at a mean 2.81 Å", "Voronoi_volume_A3": 11.9}, "guest_to_neighbours_A": {"Al": [2.38, 2.45, 2.49, 2.51, 2.53, 2.53, 2.7], "Ni": [2.59, 2.67, 2.74, 2.75, 2.93, 2.97]}, "guest_Voronoi_volume_A3": 12.2, "largest_move_of_the_host_A": 0.49, "guest_Bader_charge_e": -1.31, "segregation_energy_eV": -0.02}}, {"form": "in place of Ni, 3.5 Å from the plane", "such_places_per_nm2": 3.26, "r²SCAN": {"site_without_the_guest": {"neighbours": "8 Al at a mean 2.49 Å and 6 Ni at a mean 2.87 Å", "Voronoi_volume_A3": 11.8}, "guest_to_neighbours_A": {"Al": [2.43, 2.48, 2.48, 2.51, 2.54, 2.55, 2.59, 2.65], "Ni": [2.71, 2.81, 2.88, 2.9, 2.92, 2.97]}, "guest_Voronoi_volume_A3": 12.2, "largest_move_of_the_host_A": 0.35, "guest_Bader_charge_e": -1.37, "segregation_energy_eV": 0.01}}, {"form": "in place of Ni, 1.5 Å from the plane (the tightest site)", "such_places_per_nm2": 3.26, "r²SCAN": {"site_without_the_guest": {"neighbours": "7 Al at a mean 2.41 Å and 5 Ni at a mean 2.71 Å", "Voronoi_volume_A3": 11.2}, "guest_to_neighbours_A": {"Al": [2.38, 2.39, 2.45, 2.47, 2.5, 2.5, 2.52], "Ni": [2.6, 2.61, 2.66, 2.76, 2.84]}, "guest_Voronoi_volume_A3": 11.6, "largest_move_of_the_host_A": 0.06, "segregation_energy_eV": 0.11}}], "lowest_form": {"segregation_energy_eV": {"r²SCAN": -0.29, "PBEsol": -0.29, "RPBE": -0.28}, "agreement": "The methods agree on the sign. In r²SCAN, PBEsol and RPBE the boundary binds the guest. They span 0.01 eV, or 3% of the largest."}, "cohesion": {"method": "The cell is parted at the weakest cut that was found for the clean boundary (others may be as weak) by 13 Å of vacuum, with a dipole correction, and relaxed. The change in the work of separation is the guest's energy on the faces less that in its lowest form at the boundary (Rice and Wang's measure), so a positive one strengthens it and a negative one embrittles it. This is ideal brittle parting, with no plasticity, and it matters only as far as the guest gathers there. r²SCAN relaxed 3 of the potential's forms on the faces.", "lab_check": "Too few measurements could be compared to pass or fail our changes to cohesion in conducting compounds. r²SCAN had the right sign for 0 of 2 guests that mechanical tests find to strengthen NiAl's boundaries, or for 2 of 2 with the guest left where the cut finds it. No other compound was checked.", "with_the_guest_in_its_lowest_form_on_or_just_under_either_face": {"form": "in place of Ni, in the outermost plane of a face that ends in Al and Ni", "r²SCAN": {"site_without_the_guest": {"neighbours": "5 Al at a mean 2.41 Å and 3 Ni at a mean 2.73 Å"}, "guest_to_neighbours_A": {"Al": [2.42, 2.45, 2.47, 2.48, 2.6], "Ni": [2.67, 2.77, 2.88]}, "largest_move_of_the_host_A": 0.09, "guest_Bader_charge_e": -1.2, "change_in_work_function_eV": -0.01, "segregation_energy_eV": -0.49}, "change_in_work_of_separation_eV_per_guest": {"r²SCAN": -0.21, "PBEsol": -0.2, "RPBE": -0.19}, "at_this_coverage": {"r²SCAN": {"J_m2": -0.04, "percent_of_the_clean_work": -1.2}}, "agreement": "The methods agree on the sign. In r²SCAN, PBEsol and RPBE it lowers the work of separation of the boundary. They span 0.02 eV, or 10% of the largest."}, "with_the_guest_left_where_that_cut_finds_it": {"form": "in place of Ni, 1.3 Å beneath the outermost plane of a face that ends in Al and Ni, though open to the vacuum", "r²SCAN": {"site_without_the_guest": {"neighbours": "7 Al at a mean 2.49 Å and 5 Ni at a mean 2.85 Å", "Voronoi_volume_A3": 14.0}, "guest_to_neighbours_A": {"Al": [2.45, 2.48, 2.53, 2.55, 2.59, 2.59, 2.67], "Ni": [2.66, 2.74, 2.96, 2.98, 3.06]}, "largest_move_of_the_host_A": 0.1, "guest_Bader_charge_e": -1.17, "change_in_work_function_eV": 0.01, "segregation_energy_eV": -0.17}, "change_in_work_of_separation_eV_per_guest": {"r²SCAN": 0.12, "PBEsol": 0.12, "RPBE": 0.09}, "at_this_coverage": {"r²SCAN": {"J_m2": 0.02, "percent_of_the_clean_work": 0.7}}, "agreement": "The methods agree on the sign. In r²SCAN, PBEsol and RPBE it raises the work of this parting, which isn't the easiest. They span 0.03 eV, or 25% of the largest."}}, "structure": {"about": "The lowest form at the boundary, relaxed in r²SCAN, in Å, from the guest outwards. The boundary is normal to z.", "cell": [[8.267, -6.186, 0.0], [6.614, 6.186, 0.0], [0.0, 0.0, 26.488]], "atoms": "Cu 0.00 0.00 0.00; Al -1.09 2.12 -0.39; Al -1.08 -2.08 0.66; Al 2.37 -0.13 -0.73; Al 0.69 -0.39 2.37; Ni 1.41 2.13 -0.39; Ni 1.45 -2.05 0.70; Ni -0.13 1.95 1.77; Al 0.58 -2.16 -1.63; Al -2.67 -0.13 -0.73; Ni -1.79 -0.41 2.33; Al 0.50 1.63 -2.50; Al -1.07 -0.51 -3.16; Ni -1.90 -2.28 -1.71; Al 2.34 1.89 1.76; Ni 1.46 -0.54 -3.21; Ni -2.03 1.67 -2.51; Al -2.61 1.90 1.76; Ni 3.16 -0.41 2.34; Ni -0.24 -4.04 -0.39; Ni -3.49 -2.08 0.68; Ni -3.55 2.14 -0.38; Ni 3.06 -2.28 -1.71; Ni 2.93 1.68 -2.52; Al 0.59 4.12 0.66; Al -0.88 -2.57 3.29; Ni -0.24 3.92 -1.70; Al -0.96 1.38 3.95; Al 3.88 2.09 -0.38; Ni 1.51 1.37 3.93; Ni 1.65 -2.55 3.23; Al 3.89 -2.06 0.66; Ni -1.84 4.11 0.70; Al 2.22 -4.08 -0.38; Al 0.69 -4.29 1.76; Ni -0.28 -2.71 -3.92; Ni -3.51 -0.54 -3.21; Ni -0.08 -0.81 4.72; Al -4.28 -0.36 2.24; Ni -0.32 1.23 -4.72; Ni 4.90 -0.05 -0.14; Al 0.77 3.63 3.28; Al 3.89 -0.51 -3.16; Ni -5.05 -0.06 -0.19; Al -2.73 4.04 -1.61; Ni -1.67 3.65 3.23; Al -4.38 -2.16 -1.63; Ni -3.32 -2.53 3.21; Al 2.20 -2.74 -3.97; Ni 1.28 -4.51 -2.51; Al -1.15 -4.58 -2.47; Al 2.40 -0.79 4.71; Al -4.46 1.61 -2.47; Al -1.11 3.45 -3.97; Al 2.17 1.24 -4.77; Ni -3.45 1.35 3.92; Al -2.57 -0.79 4.70; Ni 1.38 3.49 -3.93; Ni 4.83 1.94 1.77; Al -2.76 -2.74 -3.98; Al 0.56 -0.97 -5.48; Al -2.79 1.24 -4.77; Ni -5.09 1.94 1.76; Al 4.00 1.38 3.95; Al 4.08 -2.56 3.28; Ni -1.91 -0.99 -5.51; Al 5.64 -0.37 2.26; Ni -0.14 -4.83 3.92; Al 0.73 -3.02 5.47; Ni -3.58 3.48 -3.91; Ni -0.11 3.17 5.51; Al 0.72 0.96 6.24; Ni 3.04 -0.99 -5.50; Ni -1.77 -3.01 5.51; Ni -1.77 0.96 6.22; Ni 4.64 1.23 -4.71; Al 2.38 3.17 5.47; Ni 4.89 -0.80 4.68; Al -6.03 -0.51 -3.15; Al -2.58 3.17 5.47; Al 0.52 -4.95 -4.76; Ni -5.03 -0.80 4.68; Al 0.54 3.00 -6.25; Ni 3.20 -3.02 5.51; Ni 3.19 0.97 6.22; Al -4.40 -0.96 -5.48; Al -1.11 -3.19 -6.25; Ni 1.37 -3.18 -6.25; Al -1.11 0.80 -7.02; Ni -6.76 -0.41 2.34; Ni -5.28 1.23 -4.71; Al -0.94 -1.24 7.02; Ni 6.42 -0.54 -3.20; Ni -1.94 3.01 -6.25; Al -0.91 5.39 4.70; Ni 1.38 0.80 -7.04; Al -5.92 1.37 3.94; Ni 1.54 -1.25 7.01; Al 7.28 -0.12 -0.69; Ni 3.02 3.01 -6.26; Ni -0.26 5.20 -5.50; Al -4.24 0.96 6.24; Al 5.52 -0.97 -5.48; Ni -0.28 -1.41 -7.75; Ni -3.42 -1.25 7.01; Ni -3.58 0.80 -7.04; Al 3.85 -3.19 -6.25; Al 3.85 0.80 -7.02; Al 4.03 -1.23 7.01; Al 2.19 -1.41 -7.79; Ni 1.54 -5.23 6.22; Al -0.96 2.73 7.78; Ni 1.52 2.75 7.76; Al -2.77 -1.41 -7.80; Al 5.68 0.96 6.24; Ni -0.14 -3.44 7.76; Ni -0.07 0.54 8.55; Al 0.72 4.95 7.01; Ni -1.76 4.94 7.00; Al 2.35 -3.46 7.78; Al 2.40 0.53 8.49; Al -2.57 0.52 8.49; Al -2.61 -3.46 7.78; Ni -3.44 2.75 7.75; Ni -0.32 2.55 -8.58; Ni 4.68 -1.41 -7.75; Al 2.17 2.55 -8.56; Al -1.12 4.78 -7.79; Al 0.52 -3.63 -8.55; Al -6.07 0.80 -7.02; Al 0.57 0.38 -9.31; Al -2.79 2.55 -8.55; Ni -5.24 -1.41 -7.75; Al 0.71 -1.68 9.29; Ni 6.34 0.80 -7.04; Ni -1.97 -3.63 -8.58; Ni -1.89 0.41 -9.33; Ni -1.77 -1.72 9.34; Ni 2.99 -3.63 -8.58; Ni 3.07 0.41 -9.33; Ni 4.89 0.54 8.54; Ni -5.03 0.53 8.54; Ni 3.19 -1.72 9.33; Al -1.16 -1.87 -9.97; Al 0.74 -5.66 8.49; Ni 1.27 -1.90 -10.04; Al -4.39 0.38 -9.31; Ni -0.11 4.47 9.33; Al -4.25 -1.68 9.29; Al 0.67 2.27 10.11; Ni -1.85 2.30 10.06; Al -2.59 4.50 9.29; Ni 3.11 2.30 10.06; Al -0.90 0.15 10.78; Al 3.80 -1.87 -9.97; Al 5.53 0.38 -9.31; Ni -3.69 -1.90 -10.04; Ni 1.64 0.10 10.74; Al 0.49 4.32 -9.97; Ni 1.46 -3.88 10.06; Al -0.98 -3.92 10.12; Ni -2.03 4.28 -10.04; Al -4.29 2.27 10.11; Ni 1.41 2.16 -10.91; Ni -3.32 0.10 10.74; Al -1.07 2.12 -11.02; Ni -0.27 -0.19 -11.49; Al 4.06 0.15 10.77; Ni -6.85 0.41 -9.33; Ni -0.24 -4.02 -10.91; Ni -3.55 2.16 -10.91; Al 2.22 -0.14 -11.48; Ni -0.16 -2.15 11.56; Al -2.74 -0.14 -11.48; Al 3.89 2.12 -11.02; Al 2.24 -4.07 -11.02; Al 2.33 -2.25 11.62; Al -2.64 -2.25 11.63; Al -5.86 0.15 10.77; Al -0.98 3.94 11.62; Ni 1.49 4.04 11.55; Ni 4.69 -0.19 -11.49; Ni 6.60 0.09 10.74; Ni -5.23 -0.19 -11.49; Ni 4.80 -2.15 11.55; Al -0.99 -2.36 -12.59; Ni 1.44 -2.33 -12.56; Al 0.68 -0.32 12.86; Al 2.25 1.90 12.56; Al -2.71 1.90 12.56; Ni -1.80 -0.37 12.86; Ni -0.32 1.83 13.01; Al 0.66 3.82 -12.59; Ni -3.52 -2.33 -12.56; Ni 3.16 -0.37 12.86; Ni -1.87 3.85 -12.56; Al 0.59 -4.29 12.56; Al 3.97 -2.36 -12.59; Al 7.18 -0.14 -11.48; Al -4.28 -0.32 12.86; Ni 4.64 1.83 13.01; Al 5.64 -0.32 12.86; Ni -5.28 1.83 13.01; Ni -6.76 -0.37 12.86"}, "run_times": ["relaxations with the learned potential PET-MAD, which propose the guest's sites, 3 runs (128 to 204 atoms): 53 to 247 s each on 16 vCPUs (AMD EPYC, Intel Xeon).", "r²SCAN relaxation, 2 runs (128 atoms): 86 to 145 s each on 8 vCPUs (AMD EPYC).", "r²SCAN single point, with a search for lower electronic states, in the DFT code, 4 runs (128 to 204 atoms): 30 to 73 s each on one H200.", "PBEsol stresses of the perfect crystal, for its lattice, in the DFT code (2 atoms): 5 s on 16 vCPUs (AMD EPYC).", "PBEsol single point, with a search for lower electronic states, in the DFT code, 3 runs (128 to 204 atoms): 22 to 28 s each on one H200.", "PBEsol single point, with a search for lower electronic states, in the DFT code (128 atoms): 56 s on 16 vCPUs (AMD EPYC).", "RPBE stresses of the perfect crystal, for its lattice, in the DFT code (2 atoms): 7 s on 16 vCPUs (AMD EPYC).", "RPBE single point, with a search for lower electronic states, in the DFT code, 3 runs (128 to 204 atoms): 21 to 34 s each on one H200.", "RPBE single point, with a search for lower electronic states, in the DFT code (128 atoms): 88 s on 16 vCPUs (AMD EPYC).", "r²SCAN relaxation, 2 runs (204 atoms): 14 s each on one H200.", "r²SCAN relaxation, 10 runs (204 atoms): 126 to 432 s each on 16 vCPUs (AMD EPYC, Intel Xeon).", "r²SCAN single point, with a search for lower electronic states, in the DFT code, 7 runs (204 atoms): 808 to 2,051 s each on 16 vCPUs (AMD EPYC, Intel Xeon).", "PBEsol single point, with a search for lower electronic states, in the DFT code, 3 runs (204 atoms): 26 to 34 s each on one H100.", "RPBE single point, with a search for lower electronic states, in the DFT code, 3 runs (204 atoms): 26 to 40 s each on one H100.", "r²SCAN relaxation, 4 runs (204 atoms): 13 to 17 s each on one H100.", "r²SCAN single point, with a search for lower electronic states, in the DFT code, 3 runs (204 atoms): 76 to 77 s each on one H100."]}